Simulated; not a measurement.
{"formula": "CrZrSbO6", "space_group": "P4_2nm", "property": "phonon spectrum", "method": {"name": "harmonic phonons by finite displacements in r²SCAN+U", "program": "The DFT code for the forces and phonopy 4.13 for the interpolation, with our own scripts for the force constants and sums", "known_error": "In our tests of r²SCAN on magnetic insulators, mostly with a U, the highest optical frequency at Γ, without any longitudinal shift, was typically 1% from the measured one and at worst 35% (17 crystals), and the entropy, which lacks the spins' part, up to 22% too low (4)."}, "notes": ["The force constants are from frozen waves at 6 distinct wavevectors, on a superlattice that is at least 9 Å across.", "The LO–TO splitting is from Born charges and ε∞ found by perturbation theory with PBEsol+U, on the crystal as relaxed in PBEsol+U, with a U of 2.8 eV on Cr, so the longitudinal modes and the highest frequency are less sure than the rest.", "On a superlattice under 10 Å across the displacements may be off by 5% or more, since it has few of the long waves on which they rest.", "The sums over the modes are given whether or not the crystal survives to each temperature, and leave out anharmonicity, thermal expansion and the spins' part.", "An instability between the calculated wavevectors could be missed, as could a weak one to a uniform strain.", "The Debye temperature is that of a Debye spectrum with the same mean frequency, and can lie far from the usual one, which rests on the sound waves.", "The dispersion's lines are in the reciprocal axes of the conventional cell, and run from Γ up to the wave that doubles the primitive cell. A point with * is interpolated, which is least sure for the lowest branches, and can make a real mode imaginary. At ζ = 0 the longitudinal modes have their shift for that direction. On a superlattice under 10 Å across, a low mode with * can be off by half or more, as one was in our test of HfVGe.", "The values leave out spin–orbit coupling.", "The remaining notes are on the crystal's structure and ground state.", "In our tests on oxides, the gap in r²SCAN with a U missed measured ones by 0.5 eV on average, and was about as often too wide as too narrow.", "r²SCAN+U can choose the wrong magnetic order, or give one to a crystal that really has none."], "structure": {"cell": {"a": 4.709, "c": 9.357}, "sites": [["Cr", "2a", 0, 0, 0], ["Zr", "2a", 0, 0, 0.3304], ["Sb", "2a", 0, 0, 0.6658], ["O", "4c", 0.186, 0.186, 0.832], ["O", "4c", 0.1981, 0.1981, 0.5068], ["O", "4c", 0.2007, 0.2007, 0.1618]], "relaxed_in": "r²SCAN+U (U = 1 eV on Cr)", "starting_structure": "a calculated one from the Alexandria database"}, "values": {"has_imaginary_modes": false, "highest_frequency_cm-1": 793, "optical_frequencies_at_gamma_cm-1": [91, 91, 126, 164, 164, 172, 203, 203, 206, 249, 259, 266, 266, 271, 271, 290, 303, 303, 315, 315, 316, 328, 341, 341, 351, 377, 401, 430, 443, 443, 477, 477, 496, 501, 501, 526, 526, 533, 559, 559, 561, 572, 622, 622, 642, 655, 671, 695, 700, 768, 793], "frequencies_at_zone_boundary_cm-1": {"Z": [62, 62, 75, 75, 148, 148, 149, 149, 158, 158, 213, 213, 238, 238, 250, 250, 286, 286, 295, 295, 300, 300, 319, 319, 340, 340, 359, 359, 392, 392, 455, 455, 462, 462, 502, 502, 510, 510, 526, 526, 561, 561, 569, 569, 621, 621, 641, 641, 687, 687, 703, 703, 783, 783], "M": [76, 76, 96, 96, 130, 130, 165, 165, 193, 193, 230, 230, 249, 249, 257, 257, 270, 270, 283, 283, 300, 300, 314, 314, 346, 346, 353, 353, 393, 393, 458, 458, 460, 460, 488, 488, 500, 500, 519, 519, 538, 538, 538, 538, 560, 560, 622, 622, 689, 689, 737, 737, 783, 783], "A": [77, 77, 106, 106, 141, 141, 168, 188, 213, 213, 219, 236, 240, 240, 246, 251, 262, 262, 265, 277, 279, 279, 291, 305, 365, 370, 375, 375, 391, 391, 459, 459, 463, 472, 484, 484, 490, 500, 517, 517, 521, 534, 534, 551, 564, 564, 621, 621, 681, 694, 737, 742, 780, 782], "X": [115, 115, 145, 145, 158, 158, 168, 168, 181, 181, 192, 192, 226, 226, 247, 247, 264, 264, 302, 302, 304, 304, 323, 323, 338, 338, 361, 361, 389, 389, 451, 451, 457, 457, 487, 487, 516, 516, 520, 520, 538, 538, 595, 595, 624, 624, 642, 642, 675, 675, 726, 726, 780, 780], "R": [124, 124, 138, 138, 162, 162, 169, 169, 179, 179, 210, 210, 232, 232, 246, 246, 270, 270, 283, 283, 288, 288, 309, 309, 348, 348, 374, 374, 380, 380, 448, 448, 470, 470, 493, 493, 510, 510, 522, 522, 538, 538, 594, 594, 625, 625, 643, 643, 663, 663, 754, 754, 759, 759]}, "dispersion_cm-1": {"(ζ, 0, 0)": {"ζ = 0": [0, 0, 0, 91, 94, 126, 164, 165, 172, 203, 206, 214, 249, 259, 266, 269, 271, 282, 290, 303, 306, 315, 316, 323, 328, 341, 351, 377, 385, 401, 430, 443, 443, 477, 480, 496, 501, 526, 526, 527, 533, 559, 561, 572, 586, 622, 642, 655, 671, 695, 700, 757, 768, 793], "ζ = 1/4*": [70, 95, 110, 112, 119, 155, 155, 164, 170, 191, 200, 207, 231, 243, 254, 263, 273, 286, 287, 305, 310, 314, 320, 326, 326, 334, 357, 370, 385, 397, 437, 447, 452, 471, 481, 494, 511, 514, 519, 531, 538, 546, 577, 582, 599, 621, 633, 661, 685, 689, 690, 757, 766, 789], "ζ = 1/2": [115, 115, 145, 145, 158, 158, 168, 168, 181, 181, 192, 192, 226, 226, 247, 247, 264, 264, 302, 302, 304, 304, 323, 323, 338, 338, 361, 361, 389, 389, 451, 451, 457, 457, 487, 487, 516, 516, 520, 520, 538, 538, 595, 595, 624, 624, 642, 642, 675, 675, 726, 726, 780, 780]}, "(ζ, ζ, 0)": {"ζ = 0": [0, 0, 0, 91, 94, 126, 164, 165, 172, 203, 206, 214, 249, 259, 266, 269, 271, 282, 290, 303, 306, 315, 316, 323, 328, 341, 351, 377, 385, 401, 430, 443, 443, 477, 480, 496, 501, 526, 526, 527, 533, 559, 561, 572, 586, 622, 642, 655, 671, 695, 700, 757, 768, 793], "ζ = 1/4*": [72, 88, 91, 133, 152, 160, 163, 170, 180, 183, 202, 209, 225, 244, 245, 267, 279, 280, 286, 291, 295, 311, 320, 324, 331, 339, 364, 366, 380, 399, 442, 451, 454, 468, 483, 491, 508, 510, 515, 528, 536, 548, 564, 564, 600, 620, 627, 647, 664, 698, 712, 746, 774, 793], "ζ = 1/2": [76, 76, 96, 96, 130, 130, 165, 165, 193, 193, 230, 230, 249, 249, 257, 257, 270, 270, 283, 283, 300, 300, 314, 314, 346, 346, 353, 353, 393, 393, 458, 458, 460, 460, 488, 488, 500, 500, 519, 519, 538, 538, 538, 538, 560, 560, 622, 622, 689, 689, 737, 737, 783, 783]}, "(0, 0, ζ)": {"ζ = 0": [0, 0, 0, 91, 91, 126, 164, 164, 172, 203, 203, 206, 249, 259, 266, 266, 271, 271, 302, 303, 303, 315, 315, 316, 328, 341, 341, 354, 377, 401, 443, 443, 477, 477, 496, 501, 501, 526, 526, 530, 555, 559, 559, 572, 622, 622, 642, 655, 671, 685, 695, 700, 770, 793], "ζ = 1/4*": [37, 37, 76, 87, 87, 135, 156, 156, 183, 187, 208, 208, 229, 256, 256, 267, 278, 281, 281, 301, 301, 317, 317, 318, 338, 340, 340, 361, 382, 398, 447, 447, 471, 471, 500, 502, 502, 522, 526, 526, 560, 560, 562, 571, 621, 621, 640, 646, 680, 689, 696, 702, 774, 791], "ζ = 1/2": [62, 62, 75, 75, 148, 148, 149, 149, 158, 158, 213, 213, 238, 238, 250, 250, 286, 286, 295, 295, 300, 300, 319, 319, 340, 340, 359, 359, 392, 392, 455, 455, 462, 462, 502, 502, 510, 510, 526, 526, 561, 561, 569, 569, 621, 621, 641, 641, 687, 687, 703, 703, 783, 783]}}, "density_of_states": {"bin_width_cm-1": 40, "percent_of_modes": [0, 1, 4, 6, 8, 6, 8, 11, 5, 7, 0, 7, 9, 7, 4, 5, 3, 3, 3, 4]}, "mean_frequency_cm-1": 395, "mean_frequency_by_element_cm-1": {"Cr": 304, "Zr": 218, "Sb": 239, "O": 465}, "debye_temperature_of_the_mean_frequency_K": 757, "widest_gap_cm-1": 29, "branch_groups": [{"branches": 30, "range_cm-1": [0, 401], "kinetic_energy_percent": {"O": 45, "Zr": 19, "Cr": 18, "Sb": 18}}, {"branches": 24, "range_cm-1": [430, 793], "kinetic_energy_percent": {"O": 93}}], "zero_point_energy_meV_per_atom": 73.4, "vibrational_free_energy_meV_per_atom": {"50 K": 73, "100 K": 72, "200 K": 66, "298 K": 52, "600 K": -24, "1000 K": -179}, "vibrational_entropy_J_per_K_mol_atoms": {"50 K": 0.6, "100 K": 3.2, "200 K": 10.0, "298 K": 16.4, "600 K": 31.0, "1000 K": 43.1}, "isochoric_heat_capacity_J_per_K_mol_atoms": {"50 K": 1.7, "100 K": 6.2, "200 K": 13.8, "298 K": 18.2, "600 K": 22.8, "1000 K": 24.1}, "isochoric_specific_heat_at_298_K_J_per_g_K": 0.455, "mean_on_site_force_constant_N_per_m": {"Cr": 324, "Zr": 338, "Sb": 556, "O": 234}, "rms_displacement_along_one_axis_at_298_K_Å": {"Cr": 0.055, "Zr": 0.062, "Sb": 0.052, "O": 0.073}, "rms_displacement_along_one_axis_at_0_K_Å": {"Cr": 0.036, "Zr": 0.033, "Sb": 0.028, "O": 0.053}, "rms_displacement_by_axis_at_298_K_Å": {"Cr": {"c": 0.051, "perpendicular to c": 0.057}, "Zr": {"c": 0.053, "perpendicular to c": 0.066}, "Sb": {"c": 0.047, "perpendicular to c": 0.054}, "O": {"c": 0.065, "perpendicular to c": 0.076}}}, "ground_state": {"method": "r²SCAN+U", "program": "dft", "energy_above_hull_meV_per_atom": 43, "magnetic_order": "antiferromagnetic"}, "notes_on_the_results": {"notes": ["The optical frequencies at Γ are without the shift of the longitudinal modes, which takes none above the highest.", "The zone's boundary is listed only where a wave doubles the cell. The softest mode there has 43% of its kinetic energy on Zr, 32% on Sb and 16% on O, and moves the atoms mostly perpendicular to c. Zr moves furthest.", "The forces are those of its calculated antiferromagnetic order at 0 K."]}, "run_times": {"this_property": ["r²SCAN+U single point (36 atoms, 32 k-points, spin-polarised): 69 s on 4 vCPUs (AMD EPYC).", "r²SCAN+U single point, 73 runs (spin-polarised): from 26 s (36 atoms, 32 k-points) to 1.8 min (72 atoms, 16 k-points) on 16 vCPUs (AMD EPYC), summing to 72 min.", "PBEsol+U single point (36 atoms, 32 k-points, spin-polarised): 35 s on 4 vCPUs (AMD EPYC).", "PBEsol+U single point (36 atoms, 100 k-points, spin-polarised): 27 s on 16 vCPUs (AMD EPYC).", "PBEsol+U relaxation (36 atoms, 32 k-points, spin-polarised, 5 steps): 22 s on 16 vCPUs (AMD EPYC).", "PBEsol+U single point with band energies, 2 runs (36 atoms, 100 k-points, spin-polarised): 29 s (bands at 10 k-points) and 60 s (bands at 39 k-points) on 16 vCPUs (AMD EPYC).", "PBEsol+U DFPT permittivity and Born charges with their ground state (36 atoms, 32 k-points, further k-points of its own for the field's response, spin-polarised): 65 s on 16 vCPUs (AMD EPYC).", "phonopy, phonon spectrum and thermal properties from given force constants (18 atoms): 3 s on 4 vCPUs (AMD EPYC).", "phonopy, phonon density of states from given force constants (18 atoms): 2 s on 4 vCPUs (AMD EPYC).", "phonopy, phonon dispersion from given force constants (18 atoms): 2 s on 4 vCPUs (AMD EPYC).", "Together these used 20 vCPU-hours."]}}